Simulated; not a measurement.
{"formula": "Gd2Tl", "space_group": "P6_3/mmc", "property": "surface energy and work function", "of": {"face": "(1 1 -2 0)", "termination": "Gd2Tl, with Gd2Tl at 2.70 Å beneath it as cut"}, "method": {"name": "r²SCAN on a slab", "program": "dft", "known_error": "In our r²SCAN tests on four faces of Fe and Ni, work functions were 0.25 to 1.0 eV too low, and Fe's mean surface energy matched measurement; other magnets' are untested."}, "notes": ["The slab was started in the crystal's magnetic order, and no other was tried at the face.", "The surface stress is rough: in our test on one face of a metal, it went from 0.8 to 1.9 N/m with the mesh and the thickness.", "The moments are sizes, for each element's outermost atoms, however deep those lie. Each is within a sphere whose radius is about 0.4 of its atom's shortest bond, so a change in that bond at the face changes the value by that alone.", "The cut breaks 18.6 Gd–Tl (3.13 to 3.58 Å) and 12.4 Gd–Gd (3.55 Å) bonds per nm², for the two new faces together.", "The slab is bare and stoichiometric. A learned potential (PET-OMat, with Tb for Gd) chose its cut and starting positions, from which r²SCAN relaxed it. A reconstruction may have been missed, and no other thickness was tried.", "The values leave out spin–orbit coupling.", "The remaining notes are on the crystal's structure and ground state.", "r²SCAN can choose the wrong magnetic order in a metal."], "caution": "The crystal's structure or ground state is in some doubt; see the notes after the results.", "structure": {"cell": {"a": 5.457, "c": 6.757}, "sites": [["Gd", "2a", 0, 0, 0], ["Gd", "2c", "1/3", "2/3", 0.25], ["Tl", "2d", "1/3", "2/3", 0.75]], "relaxed_in": "r²SCAN", "starting_structure": "a measured one from the Crystallography Open Database", "slab": {"atoms": 24, "thickness_A": 10.8, "surface_cell": {"a": 6.76, "b": 9.54, "gamma": 90.0}}}, "values": {"surface_energy_J_per_m2": 0.9, "work_function_eV": 3.36, "tensile_surface_stress_averaged_over_directions_N_per_m": 1.3, "outer_atoms_move_out_from_slab_middle_A": {"Gd": {"least": -0.05, "greatest": 0.16}, "Tl": -0.06}, "moment_within_spheres_of_topmost_atoms_μB": {"Gd": {"least": 7.36, "greatest": 7.67}}, "their_moment_within_spheres_in_the_crystal_μB": {"Gd": {"least": 7.33, "greatest": 7.66}}}, "ground_state": {"method": "r²SCAN", "program": "dft", "energy_above_hull_meV_per_atom": 0, "magnetic_order": "antiferromagnetic"}, "notes_on_the_results": {"notes": ["The remaining notes are on the crystal's structure and ground state.", "In its magnetic order, a distortion strains the crystal by up to 1.0% and shifts atoms by up to 0.04 Å, which is averaged out in the structure that is given."]}, "run_times": {"this_property": ["The learned potential PET-OMat, first guess at the structure, which DFT may not use (12 atoms): 13 s on 4 vCPUs (AMD EPYC).", "The learned potential PET-OMat, screening and relaxations of candidate slabs, 3 runs (at most 96 atoms): from 51 s (1 face) to 4.9 min (13 faces) on 16 vCPUs, summing to 6.7 min.", "r²SCAN relaxation in a fixed cell (24 atoms, 24 k-points, spin-polarised, cell with vacuum, 5 steps): 13 min on 4 vCPUs (Intel Xeon Platinum 8175M).", "r²SCAN relaxation in a fixed cell, 3 runs (spin-polarised, cell with vacuum): from 1.7 min (24 atoms, 28 k-points, 5 steps) to 8.6 min (48 atoms, 16 k-points, 6 steps) on 16 vCPUs (AMD EPYC), summing to 14 min.", "r²SCAN relaxation in a fixed cell (48 atoms, 24 k-points, spin-polarised, cell with vacuum, 5 steps): 12 s on one H100 GPU.", "r²SCAN single point, 3 runs (spin-polarised): from 4.1 min (24 atoms, 280 k-points) to 9.3 min (24 atoms, 48 k-points, cell with vacuum) on 4 vCPUs (Intel Xeon), summing to 18 min.", "r²SCAN single point, 7 runs (spin-polarised): from 40 s (12 atoms, 600 k-points) to 7.0 min (48 atoms, 30 k-points, cell with vacuum) on 16 vCPUs, summing to 19 min.", "Together these used 13 vCPU-hours and 12 s of an H100.", "These runs were for 5 cuts of its faces together."]}}